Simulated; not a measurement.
{"formula": "ScGeTe3", "space_group": "P2_1/m", "property": "electric field gradients and quadrupole couplings", "method": {"name": "r²SCAN+rVV10", "program": "dft", "known_error": "In our tests on 74 crystals, 83 quadrupole couplings of various elements lay typically 10% from the measured ones, and within 25% four times in five, though small ones can be far off."}, "notes": ["The gradients are for atoms at rest. Vzz is the tensor's principal value of largest size. A coupling is the size of eQVzz/h, for the isotope's tabulated quadrupole moment Q (Stone, IAEA, INDC(NDS)-0833, 2021). A site's number counts its element's sites in the structure's order.", "Spin–orbit coupling is left out, which can move the gradients at and beside Te. In our tests it moved some heavy elements' by next to nothing, and Bi's in Bi₂Se₃ by over half."], "caution": "Some of these results are doubtful; see the notes after them.", "values": {"sites": {"Sc": {"Vzz_1e21_V_per_m2": -0.97, "asymmetry": 0.11, "Vzz_axis": "at 43° to its shortest bond (to Te)", "isotope": "45Sc", "quadrupole_coupling_size_MHz": 5.16, "highest_NQR_line_MHz": 1.1}, "Ge": {"Vzz_1e21_V_per_m2": 2.98, "asymmetry": 0.05, "isotope": "73Ge", "quadrupole_coupling_size_MHz": 14.1, "highest_NQR_line_MHz": 2.35}, "Te1": {"Vzz_1e21_V_per_m2": 30.9, "asymmetry": 0.12}, "Te2": {"Vzz_1e21_V_per_m2": -36.8, "asymmetry": 0.2}, "Te3": {"Vzz_1e21_V_per_m2": -11.3, "asymmetry": 0.72}}}, "structure": {"cell": {"a": 7.314, "b": 3.952, "c": 10.271, "beta": 92.07}, "sites": [["Sc", "2e", 0.0723, 0.25, 0.3333], ["Ge", "2e", 0.4134, 0.25, 0.7159], ["Te", "2e", 0.0941, 0.25, 0.8391], ["Te", "2e", 0.392, 0.25, 0.1613], ["Te", "2e", 0.7524, 0.25, 0.4933]], "relaxed_in": "r²SCAN+rVV10", "starting_structure": "a calculated one from the Alexandria database"}, "ground_state": {"method": "r²SCAN+rVV10", "program": "dft", "energy_above_hull_meV_per_atom": 72, "magnetic_order": "none"}, "notes_on_the_results": {"notes": ["At Ge, Te1, Te2 and Te3, a coarser mesh of k-points may change the gradient by up to a quarter, or by 0.04 × 10²¹ V/m² where it is small."]}, "run_times": {"this_property": ["r²SCAN+rVV10 single point with electric field gradients, 2 runs (10 atoms): 22 s (630 k-points) and 42 s (1,344 k-points) on 16 vCPUs (AMD EPYC)."]}}